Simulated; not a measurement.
{"formula": "ZnSnP2", "space_group": "I-42d", "property": "shifts of the vibrations at Γ with pressure", "method": {"name": "harmonic modes at Γ, from force constants by perturbation theory in r²SCAN, in cells with 2% less and more volume, with the shape and atoms relaxed", "program": "The DFT code, with our own scripts for the modes and their slopes", "known_error": "In our tests on 14 insulators without moments, half of 62 measured slopes, all under 10 cm⁻¹ per GPa, were met within 0.4, and nine in ten within 1.1."}, "notes": ["A Grüneisen parameter is −d ln ν/d ln V, and a slope is that times the frequency over the bulk modulus, both at zero pressure and 0 K.", "In our tests, two codes' Grüneisen parameters differed by up to 0.15 for lines above 170 cm⁻¹, and mostly by up to 0.4 for those from 90 to 150, and none under 90 was compared. For a line near 90 cm⁻¹ that pressure softens fast, they were −5.9 and −4.4.", "Polar modes are taken at their transverse frequencies.", "The values leave out spin–orbit coupling.", "The remaining notes are on the crystal's structure and ground state.", "The gap in r²SCAN is typically 20 to 30% too narrow, by our tests."], "values": {"highest_mode_slope_cm-1_per_GPa": 6.1, "highest_mode_gruneisen_parameter": 1.27, "least_gruneisen_parameter_of_modes_from_50_cm-1": -0.9, "modes": [{"frequency_cm-1": 86, "symmetry": "E", "allowed_in": "Raman and infrared", "gruneisen_parameter": -0.9, "slope_cm-1_per_GPa": -1.0, "kinetic_energy_and_motion": "Sn 48%, Zn 36%, P 16%"}, {"frequency_cm-1": 102, "symmetry": "B2", "allowed_in": "Raman and infrared", "gruneisen_parameter": 0.2, "slope_cm-1_per_GPa": 0.3, "kinetic_energy_and_motion": "Zn 52%, Sn 36%"}, {"frequency_cm-1": 118, "symmetry": "E", "allowed_in": "Raman and infrared", "gruneisen_parameter": 0.2, "slope_cm-1_per_GPa": 0.3, "kinetic_energy_and_motion": "Zn 47%, Sn 39%"}, {"frequency_cm-1": 174, "symmetry": "E", "allowed_in": "Raman and infrared", "gruneisen_parameter": 1.42, "slope_cm-1_per_GPa": 3.4, "kinetic_energy_and_motion": "Zn 67%, Sn 33%"}, {"frequency_cm-1": 305, "symmetry": "A1", "allowed_in": "Raman", "gruneisen_parameter": 1.29, "slope_cm-1_per_GPa": 5.3, "kinetic_energy_and_motion": "P 100%; stretches Sn–P and Zn–P"}, {"frequency_cm-1": 310, "symmetry": "E", "allowed_in": "Raman and infrared", "gruneisen_parameter": 1.66, "slope_cm-1_per_GPa": 7.0, "kinetic_energy_and_motion": "P 78%, Zn 18%; stretches Zn–P"}, {"frequency_cm-1": 314, "symmetry": "B2", "allowed_in": "Raman and infrared", "gruneisen_parameter": 1.45, "slope_cm-1_per_GPa": 6.2, "kinetic_energy_and_motion": "P 73%, Zn 18%; stretches Zn–P"}, {"frequency_cm-1": 324, "symmetry": "E", "allowed_in": "Raman and infrared", "gruneisen_parameter": 1.43, "slope_cm-1_per_GPa": 6.3, "kinetic_energy_and_motion": "P 81%; stretches Sn–P and Zn–P"}, {"frequency_cm-1": 335, "symmetry": "E", "allowed_in": "Raman and infrared", "gruneisen_parameter": 1.24, "slope_cm-1_per_GPa": 5.7, "kinetic_energy_and_motion": "P 86%; stretches Sn–P"}, {"frequency_cm-1": 356, "symmetry": "B2", "allowed_in": "Raman and infrared", "gruneisen_parameter": 1.27, "slope_cm-1_per_GPa": 6.1, "kinetic_energy_and_motion": "P 89%; stretches Sn–P"}], "other_modes_as_cm-1_and_gruneisen_parameter": [[106, 0.3], [202, 1.15], [302, 1.37], [337, 1.2], [353, 1.34]], "bulk_modulus_GPa": 74, "percent_change_of_axes_for_1_percent_of_volume": {"a": 0.34, "c": 0.32}}, "measured": ["Measured: bulk modulus 69.4 GPa (chalcopyrite, 298 K)."], "structure": {"cell": {"a": 5.651, "c": 11.324}, "sites": [["Zn", "4a", 0, 0, 0], ["Sn", "4b", 0, 0, 0.5], ["P", "8d", 0.2283, 0.25, 0.125]], "relaxed_in": "r²SCAN", "starting_structure": "a calculated one from the Materials Project"}, "ground_state": {"method": "r²SCAN", "program": "dft", "energy_above_hull_meV_per_atom": 0, "magnetic_order": "none"}, "notes_on_the_results": {"notes": ["A separate calculation of its harmonic spectrum, by frozen waves, found no imaginary mode at its own wavevectors."]}, "run_times": {"this_property": ["r²SCAN relaxation in a fixed cell, 5 runs (8 atoms, 200 k-points): from 11 s (1 step) to 57 s (3 steps) on 4 vCPUs (AMD EPYC), summing to 2.9 min.", "r²SCAN DFPT Γ-point phonons with their ground state, 3 runs (8 atoms, 147 k-points): 67 s to 2.6 min each on 16 vCPUs (AMD EPYC), summing to 5.0 min.", "Together these used 92 vCPU-minutes."]}}